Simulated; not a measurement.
{"material": "amorphous SiO₂/largely crystalline HfO₂ with an oxide layer of Sm, at 3.6×10¹⁴ cations/cm²", "family": "thinner and thicker dipole layers between amorphous silica and largely crystalline hafnia", "design": {"dopant": "Sm", "codopant": null, "share": 50, "cations": 4}, "added_cations_1e14_per_cm2": {"Sm": 3.63}, "method": "Learned potentials made this structure. NEP89 quenched the two films, and PET-MAD relaxed them, and then, with every mass set to 25 u, melted the middle of the stack at 5000 K, held it at 3200 K for 4.5 ps, cooled it to 1400 K in 9 ps and then to 100 K, and relaxed it. r²SCAN in our DFT code at 500 eV (PAW, Γ point, dipole correction) then relaxed it for up to 12 steps, towards 0.12 eV/Å. Atoms tagged 0 stayed where the potentials put them, and those tagged 2 moved as one body. The undoped stacks' and crystalline oxides' values were calculated beforehand in our DFT code, with the same PAW files. A threshold shift is the vacuum step of a blank, which is the same stack with a layer of HfO₂, less this stack's. The learned potential is poor for open 4f shells, so it melted Y in place of Sm, and only the DFT relaxation tells the two apart. There Sm is trivalent, with its 4f electrons held in the core, so their levels are left out of the gap. The blank's layer has as many cations as this one. What HSE06 adds to the blank is taken from a blank with eight. No cell was tested for whether bonds still join the silica to the hafnia.", "check_against_measurements": "At this dose the method failed its check. With La, Al and Y, mean shifts from the blank were 0.165 V off, where predicting no shift gives 0.166, though the three came out in the measured order. From the stack with no layer, which wasn't the check's zero, they were 0.05 V off. The measured values were interpolated or scaled from other doses, and the other elements and quantities are unchecked at this one. No measured shift was compared for Sm.", "limits": "There is no silicon channel, gate metal or fixed charge, and the layer was put at the interface by hand. The potentials have no explicit long-range electrostatics. PET-MAD's energies favour large dipoles more than r²SCAN's do, so it probably exaggerates differences between layers. The slab's free faces can set its gap. The melt's height is fixed by an assumed volume for each oxide, which the added thickness mostly repeats.", "note": "This is one small glass. Its step scatters from glass to glass by 0.6 to 1.2 V, depending on the layer, so only the mean of many is a prediction. A state's shares are as our DFT code divides it among the atoms, and another division would give other shares.", "caution": "Some of these results are doubtful; see the notes after them.", "zero_of_the_shifts": "The blank only adds HfO₂ to HfO₂, which should shift nothing, yet its vacuum step lies 0.21 ± 0.05 V from that of the stack with no layer, for an unknown cause. So the zero of these shifts is unsure by about that much, and those from the blank were mostly more negative than the measured ones.", "threshold_shift_of_all_cells_V": {"mean": -0.344, "standard_error": 0.074, "cells": 128, "mean_from_the_stack_with_no_layer": -0.13}, "r2SCAN": {"vacuum_step_hafnia_less_silica_eV": -0.83, "slab_gap_eV": 4.38, "highest_filled_state_shares": {"O": 0.95, "Si": 0.0, "Hf": 0.05, "Sm": 0.0}, "lowest_empty_state_shares": {"O": 0.41, "Si": 0.0, "Hf": 0.57, "Sm": 0.02}, "threshold_shift_V": -0.581, "largest_force_left_eV_per_angstrom": 0.066, "dopants": {"Sm": {"effective_coordination_number": 4.98, "oxygen_bond_angstrom": 2.288, "share_of_its_oxygens_on_Si": 0.71, "share_of_its_oxygens_on_Hf": 0.43}}, "Si_O_Si_bridges": 40, "oxygens_on_one_Si": 16, "O_O_bonds": 0}, "structure_from_the_learned_potentials": {"cell_angstrom": [10.5, 10.5, 28.0], "elements": "O Si O Si O O Si Si O Si O Si O O O O Si O O O O Si Si O O O Si O O O O O Si O O O O Si O O O O Si O O Si Si Si O O O Si O O Si O O O O O O Si Si O O O O O Si Si Si Si O Hf O O Hf O O O Hf Hf O O O Hf O Hf O Hf O O Hf O O O O Hf O O O O O Hf Hf O O Hf Hf O O Hf Hf O Hf O O Hf O O O O O O O O Hf O Hf O Hf O O O O O O Hf O O O Hf Hf Hf Sm Sm O O O Sm O O O Sm", "tags": "0011100001111100010101111001100101010111011010111111001101100000000000111122222221121211112122221211111121212222222221211112222111221212111121111111111111", "positions_angstrom": [[10.264, 2.8, 5.525], [2.263, 7.018, 7.07], [7.286, 4.513, 12.16], [8.958, 0.976, 10.781], [6.93, 7.182, 12.154], [3.798, 2.827, 8.315], [10.419, 5.594, 7.565], [8.931, 3.667, 6.034], [3.517, 6.931, 6.067], [6.27, 9.41, 15.27], [2.923, 1.748, 10.567], [4.08, 2.572, 9.858], [5.611, 7.914, 15.28], [5.357, 10.307, 11.322], [2.628, 7.058, 8.65], [5.298, 7.05, 7.891], [6.586, 6.3, 8.483], [1.348, 8.381, 10.645], [7.691, 7.498, 8.548], [9.058, 6.776, 10.827], [1.378, 5.684, 6.887], [3.246, 4.18, 14.594], [4.937, 0.63, 12.772], [9.194, 2.41, 10.024], [2.448, 5.956, 11.138], [4.754, 1.205, 6.373], [3.985, 2.627, 6.71], [7.671, 0.312, 10.061], [0.297, 9.11, 14.764], [5.816, 10.239, 8.344], [1.142, 0.468, 6.156], [5.862, 10.32, 16.536], [9.658, 3.0, 8.596], [3.287, 8.482, 14.154], [2.437, 2.69, 6.162], [5.945, 2.67, 17.38], [10.167, 6.987, 8.342], [8.629, 7.364, 12.313], [4.892, 5.789, 12.213], [5.564, 1.9, 9.881], [7.506, 3.908, 5.248], [9.446, 9.039, 9.657], [6.064, 0.371, 9.867], [3.308, 9.922, 7.466], [1.97, 3.502, 15.318], [5.055, 7.336, 6.303], [0.442, 9.528, 9.962], [9.064, 7.519, 9.385], [6.363, 5.736, 9.968], [4.173, 4.034, 10.545], [0.062, 0.384, 10.839], [3.569, 4.934, 11.711], [1.452, 8.335, 6.562], [1.031, 9.946, 8.562], [2.609, 7.37, 10.253], [4.557, 3.521, 15.279], [5.306, 8.948, 6.08], [3.942, 8.041, 10.772], [8.995, 8.913, 12.463], [5.923, 6.235, 5.438], [10.247, 4.506, 8.748], [1.723, 9.815, 7.14], [6.281, 4.722, 6.009], [6.855, 5.044, 7.498], [4.933, 3.802, 6.081], [8.547, 2.899, 7.417], [9.44, 5.187, 6.344], [0.447, 2.175, 8.01], [0.943, 2.064, 6.441], [4.836, 10.209, 7.038], [5.839, 3.838, 16.241], [6.44, 5.683, 11.569], [3.44, 5.769, 14.586], [2.176, 10.058, 14.802], [0.622, 6.519, 22.689], [0.617, 8.961, 22.75], [9.371, 2.573, 22.328], [2.368, 6.568, 20.73], [4.117, 6.518, 22.687], [2.369, 1.321, 20.746], [2.368, 7.814, 22.319], [2.364, 1.179, 18.35], [10.48, 3.235, 13.135], [9.368, 9.293, 20.937], [5.821, 5.362, 16.854], [5.871, 2.573, 22.328], [2.143, 8.519, 16.43], [3.666, 7.299, 15.828], [3.337, 0.589, 13.168], [8.883, 7.002, 18.787], [5.865, 6.572, 20.729], [10.071, 4.38, 15.988], [0.621, 5.156, 21.212], [2.369, 4.039, 20.931], [7.62, 8.961, 22.752], [0.619, 3.718, 22.746], [7.219, 7.942, 18.616], [9.368, 7.817, 22.32], [7.673, 5.435, 19.046], [5.634, 2.028, 12.877], [0.799, 0.872, 13.963], [2.641, 3.062, 18.14], [0.768, 5.254, 19.031], [5.759, 6.465, 18.577], [4.119, 10.408, 21.228], [9.571, 10.083, 17.148], [9.372, 6.569, 20.733], [0.021, 2.671, 14.947], [7.62, 10.409, 21.23], [5.87, 4.044, 20.933], [7.62, 1.276, 22.705], [2.369, 2.571, 22.328], [0.619, 10.408, 21.229], [9.373, 4.039, 20.929], [7.622, 5.155, 21.21], [0.622, 1.274, 22.705], [4.117, 8.959, 22.748], [9.559, 0.972, 18.497], [4.12, 1.273, 22.704], [8.84, 1.574, 14.871], [4.106, 0.324, 18.969], [2.291, 5.892, 16.938], [0.738, 0.169, 19.143], [5.87, 9.297, 20.941], [7.622, 3.718, 22.743], [5.87, 1.325, 20.746], [5.868, 7.815, 22.319], [4.04, 5.524, 19.193], [9.285, 10.245, 13.966], [2.398, 0.637, 16.436], [4.119, 5.155, 21.211], [2.368, 9.294, 20.937], [7.631, 0.456, 19.008], [9.37, 1.32, 20.747], [0.53, 7.844, 18.621], [7.617, 6.521, 22.683], [5.628, 10.027, 13.824], [0.132, 8.523, 16.732], [4.191, 7.634, 17.849], [7.846, 9.343, 14.991], [4.118, 3.716, 22.744], [5.876, 0.885, 18.204], [1.204, 4.192, 17.396], [2.391, 6.847, 18.677], [4.853, 8.142, 12.64], [8.448, 5.656, 15.373], [7.134, 3.874, 15.242], [9.286, 7.038, 16.794], [0.125, 2.333, 17.535], [7.553, 2.773, 13.33], [3.033, 3.905, 12.914], [9.047, 6.47, 13.556], [8.638, 1.086, 12.346], [1.608, 1.956, 12.208]]}, "structure_after_r2SCAN": {"cell_angstrom": [10.5, 10.5, 28.0], "elements": "O Si O Si O O Si Si O Si O Si O O O O Si O O O O Si Si O O O Si O O O O O Si O O O O Si O O O O Si O O Si Si Si O O O Si O O Si O O O O O O Si Si O O O O O Si Si Si Si O Hf O O Hf O O O Hf Hf O O O Hf O Hf O Hf O O Hf O O O O Hf O O O O O Hf Hf O O Hf Hf O O Hf Hf O Hf O O Hf O O O O O O O O Hf O Hf O Hf O O O O O O Hf O O O Hf Hf Hf Sm Sm O O O Sm O O O Sm", "tags": "0011100001111100010101111001100101010111011010111111001101100000000000111122222221121211112122221211111121212222222221211112222111221212111121111111111111", "positions_angstrom": [[10.264, 2.8, 5.525], [2.263, 7.018, 7.07], [7.428, 4.744, 12.208], [8.979, 0.96, 10.758], [7.018, 7.34, 12.087], [3.798, 2.827, 8.315], [10.419, 5.594, 7.565], [8.931, 3.667, 6.034], [3.517, 6.931, 6.067], [6.344, 9.598, 15.198], [3.05, 1.783, 10.593], [4.156, 2.634, 9.85], [5.672, 8.106, 15.194], [5.366, 10.43, 11.284], [2.628, 7.058, 8.65], [5.298, 7.05, 7.891], [6.586, 6.3, 8.483], [1.331, 8.387, 10.641], [7.691, 7.498, 8.548], [9.125, 6.829, 10.804], [1.378, 5.684, 6.887], [3.261, 4.364, 14.531], [4.957, 0.825, 12.71], [9.219, 2.419, 10.033], [2.516, 6.048, 11.135], [4.754, 1.205, 6.373], [3.985, 2.627, 6.71], [7.685, 0.336, 10.028], [0.421, 9.258, 14.678], [5.816, 10.239, 8.344], [1.142, 0.468, 6.156], [5.968, 10.525, 16.459], [9.658, 3.0, 8.596], [3.328, 8.663, 14.115], [2.437, 2.69, 6.162], [5.914, 2.872, 17.383], [10.167, 6.987, 8.342], [8.724, 7.487, 12.266], [4.975, 5.894, 12.162], [5.656, 1.992, 9.795], [7.506, 3.908, 5.248], [9.44, 9.079, 9.596], [6.082, 0.44, 9.828], [3.308, 9.922, 7.466], [1.935, 3.743, 15.209], [5.055, 7.336, 6.303], [0.437, 9.533, 9.954], [9.071, 7.55, 9.362], [6.399, 5.747, 9.966], [4.209, 4.123, 10.485], [0.085, 0.408, 10.8], [3.659, 5.035, 11.667], [1.452, 8.335, 6.562], [1.031, 9.946, 8.562], [2.626, 7.437, 10.227], [4.53, 3.668, 15.254], [5.306, 8.948, 6.08], [3.95, 8.18, 10.646], [9.105, 9.033, 12.381], [5.923, 6.235, 5.438], [10.247, 4.506, 8.748], [1.723, 9.815, 7.14], [6.281, 4.722, 6.009], [6.855, 5.044, 7.498], [4.933, 3.802, 6.081], [8.547, 2.899, 7.417], [9.44, 5.187, 6.344], [0.447, 2.175, 8.01], [0.943, 2.064, 6.441], [4.836, 10.209, 7.038], [5.827, 3.983, 16.195], [6.527, 5.827, 11.56], [3.518, 5.944, 14.484], [2.268, 10.27, 14.76], [0.71, 6.75, 22.568], [0.705, 9.192, 22.629], [9.459, 2.804, 22.206], [2.455, 6.799, 20.609], [4.205, 6.749, 22.566], [2.456, 1.552, 20.625], [2.456, 8.045, 22.198], [2.442, 1.428, 18.267], [10.272, 3.372, 13.157], [9.456, 9.524, 20.816], [5.871, 5.544, 16.726], [5.958, 2.804, 22.207], [2.261, 8.744, 16.404], [3.731, 7.478, 15.744], [3.378, 0.737, 13.148], [8.977, 7.22, 18.678], [5.953, 6.803, 20.608], [10.018, 4.558, 15.952], [0.709, 5.386, 21.091], [2.456, 4.27, 20.81], [7.707, 9.192, 22.631], [0.707, 3.948, 22.625], [7.299, 8.139, 18.457], [9.456, 8.048, 22.199], [7.762, 5.647, 18.914], [5.614, 2.242, 12.689], [0.851, 1.074, 13.964], [2.634, 3.318, 18.043], [0.825, 5.489, 18.925], [5.846, 6.662, 18.468], [4.207, 10.638, 21.107], [9.688, 10.25, 17.035], [9.459, 6.8, 20.612], [-0.011, 2.816, 14.977], [7.708, 10.64, 21.109], [5.958, 4.274, 20.812], [7.708, 1.506, 22.584], [2.457, 2.802, 22.207], [0.707, 10.638, 21.108], [9.46, 4.27, 20.808], [7.71, 5.386, 21.088], [0.71, 1.505, 22.584], [4.205, 9.19, 22.627], [9.634, 1.163, 18.358], [4.208, 1.504, 22.582], [8.882, 1.624, 14.895], [4.173, 0.535, 18.875], [2.328, 6.12, 16.822], [0.821, 0.41, 19.024], [5.958, 9.528, 20.82], [7.71, 3.949, 22.622], [5.957, 1.556, 20.625], [5.956, 8.046, 22.198], [4.122, 5.74, 19.07], [9.371, 10.346, 13.938], [2.519, 0.866, 16.363], [4.206, 5.386, 21.09], [2.456, 9.525, 20.816], [7.723, 0.646, 18.904], [9.458, 1.551, 20.626], [0.622, 8.074, 18.552], [7.705, 6.752, 22.562], [5.722, 10.281, 13.78], [0.256, 8.688, 16.647], [4.287, 7.834, 17.743], [7.913, 9.424, 14.911], [4.206, 3.947, 22.623], [5.949, 1.07, 18.144], [1.21, 4.442, 17.278], [2.476, 7.075, 18.571], [4.902, 8.325, 12.564], [8.325, 5.876, 15.33], [7.126, 3.917, 15.227], [9.43, 7.205, 16.717], [0.178, 2.512, 17.36], [7.644, 2.882, 13.272], [3.084, 4.039, 12.865], [9.16, 6.643, 13.523], [8.688, 1.09, 12.319], [1.532, 2.161, 12.13]]}, "notes_on_the_results": {"known_limit": "Where our DFT code holds a lanthanide's 4f shell in the core, it uses pslibrary's PAW files with an added f projector. That projector was set by agreement with VASP, so a repeat in VASP isn't wholly independent. "}, "run_times": ["melt and quench of 2 cells with the learned potential PET-MAD, 64 runs (154 atoms): 2,962 to 6,970 s each on 4 vCPUs (AMD EPYC).", "r²SCAN relaxation in our DFT code, 128 runs (154 atoms): 125 to 928 s each on 16 vCPUs (AMD EPYC, Intel Xeon).", "HSE06 single point in our DFT code, 4 runs (154 atoms): 391 to 704 s each on 16 vCPUs (AMD EPYC, Intel Xeon)."]}